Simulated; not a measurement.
{"formula": "ScNb2Ge2", "space_group": "P4/mbm", "property": "plasma frequency and Fermi velocity", "method": {"name": "r²SCAN", "program": "The DFT code and BoltzTraP2 26.3.1", "known_error": "In our tests on 28 metals, its plasma frequencies missed the measured ones by 13% in the median and were mostly too high, most of all in the magnets Fe and FeSn, at 1.7 and 2.6 times the measured."}, "notes": ["BoltzTraP2 interpolated the bands from 315 irreducible k-points. The sums over the Fermi surface are at 300 K, without spin–orbit coupling. The plasma frequency is Drude's, unscreened. All electrons are taken to have one mean free path λ, which isn't calculated. Correlations that make electrons heavier are left out."], "structure": {"cell": {"a": 7.015, "c": 3.523}, "sites": [["Sc", "2a", 0, 0, 0], ["Nb", "4h", 0.165, 0.665, 0.5], ["Ge", "4g", 0.3684, 0.8684, 0]], "relaxed_in": "r²SCAN", "starting_structure": "a calculated one from the Alexandria database"}, "values": {"plasma_frequency_eV": 3.15, "rms_fermi_velocity_1e5_m_per_s": 4.22, "resistivity_times_mean_free_path_1e-16_ohm_m2": 21.3, "lowest_plasma_frequency_eV": 1.67, "highest_plasma_frequency_eV": 4.92, "resistivity_times_mean_free_path_along_best_axis_1e-16_ohm_m2": 8.79, "resistivity_times_mean_free_path_along_worst_axis_1e-16_ohm_m2": 73.8}, "ground_state": {"method": "r²SCAN", "program": "dft", "energy_above_hull_meV_per_atom": 102, "magnetic_order": "none"}, "notes_on_the_results": {"notes": ["The plasma frequency is 1.67 eV in the ab plane and 4.92 along c, with a root mean square of 3.15. On their own k-mesh, these sums have 0.37 states per eV and atom at the Fermi level.", "The resistivity times λ is 73.8 × 10⁻¹⁶ Ω m² in the ab plane and 8.79 along c, with a harmonic mean of 21.3."]}, "run_times": {"this_property": ["r²SCAN single point with band energies (10 atoms, 252 k-points, bands at 60 k-points): 21 s on 4 vCPUs (Intel Xeon).", "r²SCAN single point with band energies, 4 runs (10 atoms, 252 k-points): from 7 s (bands at 130 k-points) to 19 s (bands at 315 k-points) on 16 vCPUs, summing to 51 s.", "BoltzTraP2, band interpolation and Boltzmann transport, 3 runs (10 atoms): from 2 s (5 bands, 60 irreducible k-points) to 3 s (6 bands, 315 irreducible k-points) on 4 vCPUs (Intel Xeon), summing to 8 s.", "Together these used 16 vCPU-minutes."]}}